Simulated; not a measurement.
{"formula": "K2NaIrCl6", "space_group": "I4/m", "property": "spin–orbit splittings at the band edges", "method": {"name": "r²SCAN with spin–orbit coupling", "program": "dft", "known_error": "In our tests on 11 semiconductors with no atom heavier than tellurium, r²SCAN's split-off energies were typically 5% under the measured ones (in Carrier and Wei, arXiv:cond-mat/0403409), while its gaps are usually too narrow, and its spin splittings have had only one test against measurement (Sakano et al., arXiv:1205.3005)."}, "notes": ["The bands, and so the gap, were made self-consistent with spin–orbit coupling, with no atom moved.", "The crystal has an inversion, which with time reversal keeps every level twofold, so no band's spins are split.", "Coordinates of k are in the reciprocal axes of the conventional cell.", "The remaining notes are on the crystal's structure and ground state.", "In our tests on compounds of Rh, Ir, Pd, Pt or Au with oxygen or a halogen, the gap in r²SCAN+rVV10 was typically 30 to 50% narrower than HSE06's, which may itself be too wide.", "With spin–orbit coupling a gap in r²SCAN+rVV10 is usually too narrow, so it needn't be nearer the real one than the gap without."], "values": {"r²SCAN_gap_without_the_coupling_eV": 2.14, "r²SCAN_gap_with_the_coupling_eV": 1.96, "valence_top_at": "zone-boundary point k = (0, 0, 1)", "conduction_bottom_at": "zone-boundary point k = (0, 0, 1)", "valence_split_off_energy_eV": 0.6, "valence_spin_splitting_meV": 0, "valence_spin_splitting_coefficient_α_eV_Å": 0, "conduction_spin_splitting_meV": 0, "conduction_spin_splitting_coefficient_α_eV_Å": 0}, "structure": {"cell": {"a": 6.915, "c": 10.225}, "sites": [["K", "4d", 0, 0.5, 0.25], ["Na", "2a", 0, 0, 0], ["Ir", "2b", 0, 0, 0.5], ["Cl", "4e", 0, 0, 0.2693], ["Cl", "8h", 0.2088, 0.3245, 0]], "relaxed_in": "r²SCAN+rVV10", "starting_structure": "a calculated one from the Open Quantum Materials Database"}, "ground_state": {"method": "r²SCAN+rVV10", "program": "dft", "energy_above_hull_meV_per_atom": 17, "magnetic_order": "none"}, "notes_on_the_results": {"notes": ["Without the coupling, the valence edge at the zone-boundary point k = (0.5, 0.5, 0.5) has three levels within 250 meV. With it, the second pair of levels there lies 571 meV lower than the first, and the third 707 meV lower. That fits one threefold level which the crystal field has split, with a split-off energy of 600 meV, though the levels' orbitals weren't examined. The coupling has the reverse of its sign in p orbitals, so papers often give this energy a minus sign.", "Without the coupling, the conduction edge isn't a threefold level that lies clear of the other bands, so it gets no split-off energy."]}, "run_times": {"this_property": ["r²SCAN single point, 2 runs (10 atoms): 5 s (4×4×4 k-mesh) and 17 s (200 k-points) on 4 vCPUs (Intel Xeon).", "r²SCAN single point with band energies, 3 runs (10 atoms, 4×4×4 k-mesh): from 11 s (bands at 9 k-points) to 19 s (bands at 53 k-points) on 4 vCPUs (Intel Xeon), summing to 47 s.", "r²SCAN+SOC single point with band energies (10 atoms, 4×4×4 k-mesh, with a search for the band edges over many further k-points): 10 s on 16 vCPUs (Intel Xeon).", "Together these used 7.3 vCPU-minutes."]}}